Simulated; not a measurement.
{"formula": "Ca2RhPtN", "space_group": "P4/mmm", "property": "band gap", "method": {"name": "HSE06, without phonons or spin–orbit coupling, but for the values that name the coupling", "program": "dft", "known_error": "In our tests HSE06 closed several narrow gaps, of up to 0.3 eV, and an optical one of 0.75 eV. A zero can also be false where the real crystal has a lower symmetry."}, "notes": ["The calculation keeps the crystal's symmetry, so it could miss a gap that needs orbitals or charges to order, or atoms to pair."], "structure": {"cell": {"a": 4.958, "c": 3.722}, "sites": [["Ca", "2e", 0, 0.5, 0.5], ["Rh", "1a", 0, 0, 0], ["Pt", "1c", 0.5, 0.5, 0], ["N", "1b", 0, 0, 0.5]], "relaxed_in": "r²SCAN", "starting_structure": "a calculated one from the Alexandria database"}, "values": {"band_gap_eV": 0.0, "band_gap_with_spin_orbit_eV": 0.0}, "ground_state": {"method": "r²SCAN", "program": "dft", "energy_above_hull_meV_per_atom": 86, "band_gap_eV": 0.0, "band_gap_with_spin_orbit_eV": 0.0, "magnetic_order": "none"}, "notes_on_the_results": {"notes": ["When HSE06 is made self-consistent with spin–orbit coupling, there is still no gap."]}, "run_times": {"this_property": ["HSE06 single point with band energies (5 atoms, 224 k-points, bands at 5 k-points): 23 s on 16 vCPUs (AMD EPYC).", "HSE06 single point (5 atoms, 224 k-points): 12 s on 16 vCPUs (AMD EPYC).", "r²SCAN+SOC single point with band energies (5 atoms, 300 k-points, with a search for the band edges over many further k-points): 9 s on 16 vCPUs (AMD EPYC).", "HSE06+SOC single point with band energies (5 atoms, 224 k-points, bands at 3 k-points): 90 s on 16 vCPUs (AMD EPYC).", "Together these used 36 vCPU-minutes."]}}